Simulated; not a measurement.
{"formula": "Na2LaPuSe4", "space_group": "P2/m", "property": "effective masses", "method": {"name": "r²SCAN+rVV10 without spin–orbit coupling or phonons, as the bare bands' conductivity masses, averaged over each edge's carriers at 300 K", "program": "The DFT code and BoltzTraP2 26.3.1"}, "notes": ["A carrier's mass is the harmonic mean over directions.", "The distance to the next band is the least at one k-point, among the states within 0.1 eV of the edge.", "The moments are held in their order, which a real crystal may have lost at 300 K. Another order, even of nearly the same energy, can halve or double a heavy mass.", "Values are capped at 50 mₑ. A heavier mass is only rough, and the interpolation's noise can make it far too light.", "In reality an actinide's 5f bands are much changed by spin–orbit coupling and by correlation, which are left out, so the figures for any edge that is made of them are only a rough guide.", "The remaining notes are on the crystal's structure and ground state.", "A partly filled 5f shell has several states in r²SCAN, and a calculation can end in one that is up to 0.1 eV per atom above the lowest, with another gap and another ranking of the magnetic orders.", "r²SCAN puts the filled 5f levels of plutonium too high and the empty ones too low, so the real gap may be much wider than r²SCAN's.", "With spin–orbit coupling a gap in r²SCAN+rVV10 is usually too narrow, so it needn't be nearer the real one than the gap without.", "r²SCAN+rVV10 can choose the wrong magnetic order, or give one to a crystal that really has none."], "caution": "Some of these results are doubtful; see the notes after them.", "structure": {"cell": {"a": 7.265, "b": 4.306, "c": 7.41, "beta": 110.04}, "sites": [["Na", "1a", 0, 0, 0], ["Na", "1f", 0, 0.5, 0.5], ["La", "1e", 0.5, 0.5, 0], ["Pu", "1g", 0.5, 0, 0.5], ["Se", "2m", 0.2587, 0, 0.7468], ["Se", "2n", 0.2624, 0.5, 0.2605]], "relaxed_in": "r²SCAN+rVV10", "starting_structure": "a calculated one from the Alexandria database"}, "values": {"electron_mass_mₑ": 12, "electron_masses_by_direction_mₑ": {"at 4° from c": 5.7, "along b": 18, "at 4° from the normal to the bc plane": "over 50"}, "electron_density_of_states_mass_mₑ": 11, "effective_density_of_conduction_states_at_300_K_per_cm3": 8.7e+20, "distance_to_the_next_conduction_band_of_its_spin_eV": 0.03, "hole_mass_mₑ": "over 50", "hole_masses_by_direction_mₑ": {"along b": 37, "along c": 42, "normal to the bc plane": "over 50"}, "hole_density_of_states_mass_mₑ": 19, "effective_density_of_valence_states_at_300_K_per_cm3": 2.1e+21, "distance_to_the_next_valence_band_of_its_spin_eV": 0.0}, "ground_state": {"method": "r²SCAN+rVV10", "program": "dft", "energy_above_hull_meV_per_atom": 2, "magnetic_order": "antiferromagnetic", "kind_of_order_is_decided_in_this_method": false}, "notes_on_the_results": {"notes": ["Electrons: 5.68 mₑ at 4° from c, 18.3 along b and 59 at 4° from the normal to the bc plane, with a harmonic mean of 12.1. Their density-of-states mass, with all bands and valleys, is 10.7 mₑ. At the edge's own wavevector, the next band of its spin lies 0.13 eV higher. Among the states within 0.1 eV of the edge, that vertical distance falls to about 0.03 eV.", "Holes: 36.7 mₑ along b, 41.5 along c and 300 normal to the bc plane, with a harmonic mean of 55. Their density-of-states mass, with all bands and valleys, is 19.1 mₑ. At the edge's own wavevector, the next band of its spin lies 0.02 eV lower. Among the states within 0.1 eV of the edge, that vertical distance falls to zero.", "The gap of these bands, 0.99 eV, is well under HSE06's, 2.45, so their edges may be other states than the real ones, or have other shapes.", "The magnetic cell is twice as large as the crystal's primitive cell. That folds the bands, so the next band can be the same one, brought from another wavevector.", "The remaining notes are on the crystal's structure and ground state.", "The ground state's moments on plutonium are the spins alone, without the orbital moments that spin–orbit coupling brings. The real moments on plutonium, and their order, may be quite different, or they may vanish.", "The magnetic order is undecided, since the lowest states are too close to rank with confidence.", "The gap depends on the order: in r²SCAN+rVV10 and on the same k-points, another state, with a net moment of 5.0 μB per formula unit, has a gap that is 0.30 eV narrower."], "on_the_method": {"known_error": "We have no test on magnets or on bands as narrow as its electrons' and holes', whose masses depend strongly on the functional, and whose real carriers often hop as small polarons."}}, "run_times": {"this_property": ["r²SCAN+rVV10 single point with band energies, 4 runs (16 atoms, 105 k-points, spin-polarised): from 93 s (bands at 223 k-points) to 3.0 min (bands at 320 k-points) on 16 vCPUs, summing to 8.4 min.", "BoltzTraP2, band interpolation and Boltzmann transport (16 atoms, 12 bands, 225 irreducible k-points): 5 s on 4 vCPUs (Intel Xeon).", "Together these used 2.2 vCPU-hours."]}}